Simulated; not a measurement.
{"formula": "BaPt2SnSb", "space_group": "P2_1/m", "property": "plasma frequency and Fermi velocity", "method": {"name": "r²SCAN", "program": "The DFT code and BoltzTraP2 26.3.1", "known_error": "In our tests on 28 metals, its plasma frequencies missed the measured ones by 13% in the median and were mostly too high, most of all in the magnets Fe and FeSn, at 1.7 and 2.6 times the measured."}, "notes": ["BoltzTraP2 interpolated the bands from 1700 irreducible k-points. The sums over the Fermi surface are at 300 K, without spin–orbit coupling. The plasma frequency is Drude's, unscreened. All electrons are taken to have one mean free path λ, which isn't calculated. Correlations that make electrons heavier are left out."], "values": {"plasma_frequency_eV": 4.47, "rms_fermi_velocity_1e5_m_per_s": 6.37, "resistivity_times_mean_free_path_1e-16_ohm_m2": 16.7, "lowest_plasma_frequency_eV": 3.7, "highest_plasma_frequency_eV": 4.84, "resistivity_times_mean_free_path_along_best_axis_1e-16_ohm_m2": 13.9, "resistivity_times_mean_free_path_along_worst_axis_1e-16_ohm_m2": 27.3}, "structure": {"cell": {"a": 4.775, "b": 4.713, "c": 10.746, "beta": 91.37}, "sites": [["Ba", "2e", 0.2416, 0.25, 0.2453], ["Pt", "2e", 0.2582, 0.25, 0.6248], ["Pt", "2e", 0.806, 0.25, 0.0028], ["Sn", "2e", 0.752, 0.25, 0.5003], ["Sb", "2e", 0.2891, 0.25, 0.8793]], "relaxed_in": "r²SCAN", "starting_structure": "a calculated one from the Open Quantum Materials Database"}, "ground_state": {"method": "r²SCAN", "program": "dft", "energy_above_hull_meV_per_atom": 3, "magnetic_order": "none"}, "notes_on_the_results": {"notes": ["The plasma frequency is 4.84 eV along b, 4.77 at 2° from a and 3.70 at 2° from the normal to the ab plane, with a root mean square of 4.47. On their own k-mesh, these sums have 0.46 states per eV and atom at the Fermi level.", "The resistivity times λ is 13.9 × 10⁻¹⁶ Ω m² along b, 14.0 along a and 27.3 normal to the ab plane, with a harmonic mean of 16.7."]}, "run_times": {"this_property": ["r²SCAN single point with band energies, 8 runs (10 atoms, 196 k-points): from 11 s (bands at 241 k-points) to 31 s (bands at 850 k-points) on 16 vCPUs (AMD EPYC), summing to 3.2 min.", "BoltzTraP2, band interpolation and Boltzmann transport, 4 runs (10 atoms, 6 bands): from 6 s (241 irreducible k-points) to 19 s (1,700 irreducible k-points) on 4 vCPUs (AMD EPYC), summing to 39 s.", "Together these used 54 vCPU-minutes."]}}